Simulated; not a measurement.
{"formula": "Sr2SnO4", "space_group": "I4/mmm", "property": "point defect", "of": {"defect": "Sb on Sn's site"}, "method": {"name": "DD-RSH-CAM supercell at one k-point, with the atoms held where r²SCAN left them after a search in PBEsol, and corrected for its size", "program": "VASP 6.6.1, with our DFT code for the band gap and the permittivities, and pydefect 0.10.1 for the correction", "known_error": "Seventeen donors' levels were 0.19 eV from measured ones on average, but the six deeper than 0.1 eV were 0.4 off and the worst 1.7."}, "notes": ["Charges from +1 to −1 were calculated, in a supercell of 63 atoms whose images lie 10.7 Å apart. There, at one mean-value k-point, away from Γ, VASP relaxed ten defect structures with PBEsol, and then, with r²SCAN, the best at each charge that the defect held. A relaxation stops, often at its first step in the second functional, once it is predicted to gain under 4 meV more in the first or 8 meV in the second, and that gain is counted. One that runs out of steps may have up to 50 meV left. The size correction (after Kumagai and Oba) uses a static permittivity of 12 to 28 by axis.", "VASP then ran DD-RSH-CAM on four of the defect's structures and on the perfect cell, with the atoms held. Those are the states that were stable in r²SCAN or might become so, and the hybrid hasn't tested any other charge. The valence-band top is the perfect cell's highest level, moved by r²SCAN's step from its k-point to the true top, and the gap of 6.0 eV is DD-RSH-CAM's by our DFT code. These values leave out spin–orbit coupling, which hardly changes the ground state's gap. DD-RSH-CAM's share of exact exchange falls from 100% at short range to 28% at long range, which is the inverse of the crystal's electronic permittivity, and is half way between at 0.3 Å.", "Only the nearest neighbours are listed, so longer bonds may be left out.", "In our tests on nine oxides of Zn, Cd or main-group metals, DD-RSH-CAM's gap was always wider than the measured one, by 0.7 eV on average. So this gap may be too wide, and levels may lie nearer one edge or both than is given.", "The remaining notes are on the crystal's structure and ground state.", "The gap in r²SCAN is typically 20 to 30% too narrow, by our tests."], "caution": "Some of these results are doubtful; see the notes after them.", "values": {"host_band_gap_eV": 6.03, "stable_charges": [1, -1], "transition_levels": [{"charges": "+1/-1", "above_valence_band_eV": 5.35, "below_conduction_band_eV": 0.68}]}, "structure": {"cell": {"a": 4.057, "c": 12.622}, "sites": [["Sr", "4e", 0, 0, 0.3537], ["Sn", "2a", 0, 0, 0], ["O", "4c", 0, 0.5, 0], ["O", "4e", 0, 0, 0.1633]], "relaxed_in": "r²SCAN", "starting_structure": "a calculated one from the Materials Project"}, "ground_state": {"method": "r²SCAN", "program": "our DFT code", "energy_above_hull_meV_per_atom": 6, "magnetic_order": "none"}, "notes_on_the_results": {"notes": ["As the Fermi level rises through the gap, the defect's charge goes from +1 to −1. (+1/−1) lies 5.35 eV above the valence-band top and 0.68 eV below the conduction-band bottom. It takes more than one electron at once (negative U), and there the charge 0 lies 0.58 eV higher.", "Counting from the valence-band top, the study from r²SCAN's energies, in HSE06's gap of 4.5 eV, has (+1/0) at 3.93 eV; (0/−1) unsettled at 4.32 eV. That puts (+1/0) 0.58 eV below HSE06's conduction-band bottom. That study's energy at a charge of 0 isn't plain r²SCAN's, whose self-interaction tends to spread a carrier. The trapped electron's energy is taken from its orbital, as calculated in the same structure without that carrier. Not all of that study's levels are settled.", "At a charge of +1, it has 6 O at 1.98 Å, where Sn had 6 O at 2.03 to 2.06 Å. At a charge of −1, it has 5 O at 1.99 to 2.25 Å, where Sn had 6 O at 2.03 to 2.06 Å (of which 1 O is now 2.67 Å away), and lies 0.4 Å off the site, and one O atom has moved 1.3 Å off its site.", "At a charge of −1, DD-RSH-CAM leaves a force of 1.2 eV/Å, net of any in the perfect cell, on an atom, so that state might gain up to some tenths of an eV by relaxing. With self-interaction taken out, the study in r²SCAN traps an electron 0.58 eV from the conduction-band bottom, at a charge of 0. Methods can differ by half an eV or more on such a carrier, even on one structure.", "The remaining notes are on the crystal's structure and ground state.", "The crystal lies 6 meV per atom above another structure of this formula, one from the Materials Project in space group P4_2/ncm."]}, "run_times": {"this_property": ["Our DFT code, r²SCAN DFPT permittivity and Born charges with their ground state (7 atoms, 100 k-points, further k-points of its own for the field's response): 9 s on 4 vCPUs (AMD EPYC).", "Our DFT code, RPA@r²SCAN dielectric matrix at one q-point with its ground state (7 atoms, 9 k-points, 932 empty bands, 150 eV screening cutoff): 7 s on 16 vCPUs (AMD EPYC).", "Our DFT code, DD-RSH-CAM single point (7 atoms, 75 k-points): 12 s on 16 vCPUs (AMD EPYC).", "Our DFT code, DD-RSH-CAM's screened stand-in single point with band energies (7 atoms, 75 k-points, bands at 2 k-points): 22 s on 16 vCPUs (AMD EPYC).", "Our DFT code, r²SCAN single point (7 atoms, 100 k-points): 3 s on 4 vCPUs (AMD EPYC).", "Our DFT code, HSE06 single point with band energies (7 atoms, 75 k-points, bands at 2 k-points): 16 s on 16 vCPUs (AMD EPYC).", "Our DFT code, r²SCAN single point with band energies (7 atoms, 243 k-points, bands at 4 k-points): 4 s on 4 vCPUs (AMD EPYC).", "Our DFT code, r²SCAN DFPT Γ-point phonons, permittivity and Born charges with their ground state (7 atoms, 100 k-points, further k-points of its own for the field's response): 16 s on 4 vCPUs (AMD EPYC).", "pydefect, finite-size charge corrections, 16 runs: 2 to 3 s each on 4 vCPUs (AMD EPYC), summing to 41 s.", "Its runs, timed or not, include those on the perfect crystal, and the semilocal search for the defect's structures."]}}